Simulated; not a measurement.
{"material": "amorphous Ti₀.₇Zr₀.₃O₂ on 4H-SiC", "family": "amorphous insulators on GaN and silicon carbide", "design": {"channel": "4H-SiC", "host": "Ti", "guest": "Zr", "share": 0.3, "nitrogen": 0}, "what": "one periodic stack of amorphous Ti₀.₇Zr₀.₃O₂ and 4H-SiC(0001), with two interfaces", "formula": "Ti23Zr10C120H24O78Si120", "method": "Quenched from the melt with the learned potential PET-MAD, and partly relaxed in r²SCAN with the channel's inner planes held. The barriers use this stack's line-up, HSE06 edges for the channel, and dielectric-dependent PBE0 edges for the vibrating glass. The channel is two mirrored halves, whose backs are capped with hydrogen and face each other across a gap.", "check_against_measurements": {"summary": "Barriers for holes were compared with 18 photoemission values from three groups, mostly of simple oxides on GaN. A change of insulator within one group's values was 0.63 eV off, against 1.03 eV for predicting no change, but among the metal oxides alone it was hardly better than predicting no change. Barriers for electrons failed the same check (1.6 eV off, no better than no change), and oxynitrides, the interface's own dipole and the other properties are unchecked.", "properties": {"barrier for holes": {"bar": "missed, with an error in a change of 0.63 eV, where 0.5 was allowed and predicting no change gives 1.03", "least_change_taken_as_resolved": "0.65 eV"}}, "failed": {"barrier for electrons": "an error in a change of 1.63 eV, against a bar of 0.50 and 1.60 for predicting no change"}}, "known_limit": "Against 12 measured cases on GaN and SiC, ten of this method's conduction edges were within about 0.8 eV, as often high as low. MgO's was about 3 eV too low, and that of an oxide of Al and Ti 1.5 eV too high. So a change in the barrier for electrons between insulators was no better than predicting none.", "caveats": ["By our own rule, a cell is partly crystallised if its cations' strongest Bragg peak is over half a perfect crystal's. Glassy ones have 0.15 to 0.4 of it, and some lie between.", "The hybrid's gaps of these glasses can miss those of real films by about 2 eV either way. Silica's is 9.9 eV against a measured 8.9 (Afanas'ev and Stesmans, 2000), and MgO's barriers on GaN are 2.3 eV for holes and 0.1 for electrons, against a measured 1.2 and 2.8 (Supardan and colleagues, 2019)."], "quench_ps": 13.8, "partly_crystallised": false, "strongest_bragg_peak_of_the_cations": 0.308, "barriers_ev": {"electrons": -0.408, "holes": 1.884}, "r2scan_gap_at_one_k_point_ev": 1.765, "largest_force_left_ev_angstrom": 0.125, "structure_from_learned_potential": {"lattice_angstrom": [[9.228, 5.328, 0.0], [-9.228, 5.328, 0.0], [0.0, 0.0, 43.772]], "sites_fractional": [["Si", 0.0001, 0.5043, 0.6254], ["Si", 0.1651, 0.8365, 0.6251], ["Si", 0.0017, 0.005, 0.6256], ["Si", 0.1657, 0.3332, 0.6265], ["Si", 0.331, 0.6614, 0.6285], ["Si", 0.3315, 0.1654, 0.6263], ["Si", 0.4998, 0.4995, 0.6263], ["Si", 0.6713, 0.8374, 0.6274], ["Si", 0.4883, 0.992, 0.626], ["Si", 0.666, 0.3316, 0.6266], ["Si", 0.8307, 0.6656, 0.6245], ["Si", 0.8273, 0.1671, 0.6294], ["C", 0.169, 0.6696, 0.6121], ["C", 0.3289, 0.0006, 0.6103], ["C", 0.1673, 0.1688, 0.6114], ["C", 0.3326, 0.4986, 0.6121], ["C", 0.4992, 0.8292, 0.6133], ["C", 0.4999, 0.3326, 0.6123], ["C", 0.6656, 0.6681, 0.6119], ["C", 0.8341, 0.0051, 0.6124], ["C", 0.6615, 0.1629, 0.613], ["C", 0.8313, 0.4987, 0.6111], ["C", 0.997, 0.8343, 0.6115], ["C", 0.9967, 0.3334, 0.6135], ["Si", 0.1677, 0.6673, 0.5688], ["Si", 0.3325, 0.0002, 0.5681], ["Si", 0.1669, 0.1672, 0.5685], ["Si", 0.3332, 0.4999, 0.5689], ["Si", 0.4997, 0.832, 0.5695], ["Si", 0.4999, 0.3329, 0.5689], ["Si", 0.6662, 0.6672, 0.5687], ["Si", 0.8333, 0.0015, 0.5691], ["Si", 0.6659, 0.1659, 0.5693], ["Si", 0.8328, 0.4995, 0.5683], ["Si", 0.9995, 0.8337, 0.5684], ["Si", 0.9989, 0.3327, 0.5694], ["C", 0.1667, 0.5, 0.5543], ["C", 0.3333, 0.8333, 0.5543], ["C", 0.1667, 1.0, 0.5543], ["C", 0.3333, 0.3333, 0.5543], ["C", 0.5, 0.6667, 0.5543], ["C", 0.5, 0.1667, 0.5543], ["C", 0.6667, 0.5, 0.5543], ["C", 0.8333, 0.8333, 0.5543], ["C", 0.6667, 1.0, 0.5543], ["C", 0.8333, 0.3333, 0.5543], ["C", 0.0, 0.6667, 0.5543], ["C", 0.0, 0.1667, 0.5543], ["Si", 0.1667, 0.5, 0.511], ["Si", 0.3333, 0.8333, 0.511], ["Si", 0.1667, 1.0, 0.511], ["Si", 0.3333, 0.3333, 0.511], ["Si", 0.5, 0.6667, 0.511], ["Si", 0.5, 0.1667, 0.511], ["Si", 0.6667, 0.5, 0.511], ["Si", 0.8333, 0.8333, 0.511], ["Si", 0.6667, 1.0, 0.511], ["Si", 0.8333, 0.3333, 0.511], ["Si", 0.0, 0.6667, 0.511], ["Si", 0.0, 0.1667, 0.511], ["C", 0.1667, 0.6667, 0.4966], ["C", 0.3333, 0.0, 0.4966], ["C", 0.1667, 0.1667, 0.4966], ["C", 0.3333, 0.5, 0.4966], ["C", 0.5, 0.8333, 0.4966], ["C", 0.5, 0.3333, 0.4966], ["C", 0.6667, 0.6667, 0.4966], ["C", 0.8333, 0.0, 0.4966], ["C", 0.6667, 0.1667, 0.4966], ["C", 0.8333, 0.5, 0.4966], ["C", 0.0, 0.8333, 0.4966], ["C", 0.0, 0.3333, 0.4966], ["Si", 0.1667, 0.6667, 0.4535], ["Si", 0.3333, 0.0, 0.4535], ["Si", 0.1667, 0.1667, 0.4535], ["Si", 0.3333, 0.5, 0.4535], ["Si", 0.5, 0.8333, 0.4535], ["Si", 0.5, 0.3333, 0.4535], ["Si", 0.6667, 0.6667, 0.4535], ["Si", 0.8333, 0.0, 0.4535], ["Si", 0.6667, 0.1667, 0.4535], ["Si", 0.8333, 0.5, 0.4535], ["Si", 0.0, 0.8333, 0.4535], ["Si", 0.0, 0.3333, 0.4535], ["C", 1.0, 0.5, 0.4392], ["C", 0.1667, 0.8333, 0.4392], ["C", 0.0, 0.0, 0.4392], ["C", 0.1667, 0.3333, 0.4392], ["C", 0.3333, 0.6667, 0.4392], ["C", 0.3333, 0.1667, 0.4392], ["C", 0.5, 0.5, 0.4392], ["C", 0.6667, 0.8333, 0.4392], ["C", 0.5, 1.0, 0.4392], ["C", 0.6667, 0.3333, 0.4392], ["C", 0.8333, 0.6667, 0.4392], ["C", 0.8333, 0.1667, 0.4392], ["Si", 1.0, 0.5, 0.396], ["Si", 0.1667, 0.8333, 0.396], ["Si", 0.0, 0.0, 0.396], ["Si", 0.1667, 0.3333, 0.396], ["Si", 0.3333, 0.6667, 0.396], ["Si", 0.3333, 0.1667, 0.396], ["Si", 0.5, 0.5, 0.396], ["Si", 0.6667, 0.8333, 0.396], ["Si", 0.5, 1.0, 0.396], ["Si", 0.6667, 0.3333, 0.396], ["Si", 0.8333, 0.6667, 0.396], ["Si", 0.8333, 0.1667, 0.396], ["C", 0.1667, 0.6667, 0.3816], ["C", 0.3333, 0.0, 0.3816], ["C", 0.1667, 0.1667, 0.3816], ["C", 0.3333, 0.5, 0.3816], ["C", 0.5, 0.8333, 0.3816], ["C", 0.5, 0.3333, 0.3816], ["C", 0.6667, 0.6667, 0.3816], ["C", 0.8333, 0.0, 0.3816], ["C", 0.6667, 0.1667, 0.3816], ["C", 0.8333, 0.5, 0.3816], ["C", 0.0, 0.8333, 0.3816], ["C", 0.0, 0.3333, 0.3816], ["H", 0.1667, 0.6667, 0.3571], ["H", 0.3333, 0.0, 0.3571], ["H", 0.1667, 0.1667, 0.3571], ["H", 0.3333, 0.5, 0.3571], ["H", 0.5, 0.8333, 0.3571], ["H", 0.5, 0.3333, 0.3571], ["H", 0.6667, 0.6667, 0.3571], ["H", 0.8333, 0.0, 0.3571], ["H", 0.6667, 0.1667, 0.3571], ["H", 0.8333, 0.5, 0.3571], ["H", 0.0, 0.8333, 0.3571], ["H", 0.0, 0.3333, 0.3571], ["Si", 0.0008, 0.4999, 0.0007], ["Si", 0.1691, 0.8373, 0.9992], ["Si", 0.9978, 0.0018, 0.9986], ["Si", 0.1689, 0.3369, 0.0004], ["Si", 0.3325, 0.6686, 0.0011], ["Si", 0.3346, 0.1691, 0.0001], ["Si", 0.4999, 0.5017, 0.9993], ["Si", 0.6643, 0.8317, 0.9999], ["Si", 0.5015, 0.0059, 0.9999], ["Si", 0.6691, 0.3354, 0.0013], ["Si", 0.8382, 0.6659, 0.9979], ["Si", 0.8355, 0.1674, 0.0], ["C", 0.1663, 0.6691, 0.0144], ["C", 0.3343, 0.0029, 0.0144], ["C", 0.1665, 0.1679, 0.0135], ["C", 0.3347, 0.5025, 0.0149], ["C", 0.4993, 0.8363, 0.014], ["C", 0.5003, 0.3354, 0.014], ["C", 0.6694, 0.6662, 0.0132], ["C", 0.832, 0.9995, 0.0139], ["C", 0.6693, 0.1678, 0.0148], ["C", 0.8357, 0.5015, 0.0148], ["C", 0.001, 0.8361, 0.0129], ["C", 0.0013, 0.3335, 0.0145], ["Si", 0.1665, 0.6673, 0.0575], ["Si", 0.3334, 0.0005, 0.0575], ["Si", 0.1664, 0.1666, 0.0572], ["Si", 0.3337, 0.5004, 0.0577], ["Si", 0.4999, 0.834, 0.0574], ["Si", 0.4999, 0.3338, 0.0574], ["Si", 0.6674, 0.6664, 0.0569], ["Si", 0.8331, 0.9997, 0.0573], ["Si", 0.6672, 0.1666, 0.0576], ["Si", 0.8339, 0.5006, 0.0576], ["Si", 0.9999, 0.8338, 0.0567], ["Si", 0.0001, 0.3333, 0.0576], ["C", 0.1667, 0.5, 0.0718], ["C", 0.3333, 0.8333, 0.0718], ["C", 0.1667, 1.0, 0.0718], ["C", 0.3333, 0.3333, 0.0718], ["C", 0.5, 0.6667, 0.0718], ["C", 0.5, 0.1667, 0.0718], ["C", 0.6667, 0.5, 0.0718], ["C", 0.8333, 0.8333, 0.0718], ["C", 0.6667, 1.0, 0.0718], ["C", 0.8333, 0.3333, 0.0718], ["C", 0.0, 0.6667, 0.0718], ["C", 0.0, 0.1667, 0.0718], ["Si", 0.1667, 0.5, 0.115], ["Si", 0.3333, 0.8333, 0.115], ["Si", 0.1667, 1.0, 0.115], ["Si", 0.3333, 0.3333, 0.115], ["Si", 0.5, 0.6667, 0.115], ["Si", 0.5, 0.1667, 0.115], ["Si", 0.6667, 0.5, 0.115], ["Si", 0.8333, 0.8333, 0.115], ["Si", 0.6667, 1.0, 0.115], ["Si", 0.8333, 0.3333, 0.115], ["Si", 0.0, 0.6667, 0.115], ["Si", 0.0, 0.1667, 0.115], ["C", 0.1667, 0.6667, 0.1295], ["C", 0.3333, 0.0, 0.1295], ["C", 0.1667, 0.1667, 0.1295], ["C", 0.3333, 0.5, 0.1295], ["C", 0.5, 0.8333, 0.1295], ["C", 0.5, 0.3333, 0.1295], ["C", 0.6667, 0.6667, 0.1295], ["C", 0.8333, 0.0, 0.1295], ["C", 0.6667, 0.1667, 0.1295], ["C", 0.8333, 0.5, 0.1295], ["C", 0.0, 0.8333, 0.1295], ["C", 0.0, 0.3333, 0.1295], ["Si", 0.1667, 0.6667, 0.1726], ["Si", 0.3333, 0.0, 0.1726], ["Si", 0.1667, 0.1667, 0.1726], ["Si", 0.3333, 0.5, 0.1726], ["Si", 0.5, 0.8333, 0.1726], ["Si", 0.5, 0.3333, 0.1726], ["Si", 0.6667, 0.6667, 0.1726], ["Si", 0.8333, 0.0, 0.1726], ["Si", 0.6667, 0.1667, 0.1726], ["Si", 0.8333, 0.5, 0.1726], ["Si", 0.0, 0.8333, 0.1726], ["Si", 0.0, 0.3333, 0.1726], ["C", 1.0, 0.5, 0.1868], ["C", 0.1667, 0.8333, 0.1868], ["C", 0.0, 0.0, 0.1868], ["C", 0.1667, 0.3333, 0.1868], ["C", 0.3333, 0.6667, 0.1868], ["C", 0.3333, 0.1667, 0.1868], ["C", 0.5, 0.5, 0.1868], ["C", 0.6667, 0.8333, 0.1868], ["C", 0.5, 1.0, 0.1868], ["C", 0.6667, 0.3333, 0.1868], ["C", 0.8333, 0.6667, 0.1868], ["C", 0.8333, 0.1667, 0.1868], ["Si", 1.0, 0.5, 0.2301], ["Si", 0.1667, 0.8333, 0.2301], ["Si", 0.0, 0.0, 0.2301], ["Si", 0.1667, 0.3333, 0.2301], ["Si", 0.3333, 0.6667, 0.2301], ["Si", 0.3333, 0.1667, 0.2301], ["Si", 0.5, 0.5, 0.2301], ["Si", 0.6667, 0.8333, 0.2301], ["Si", 0.5, 1.0, 0.2301], ["Si", 0.6667, 0.3333, 0.2301], ["Si", 0.8333, 0.6667, 0.2301], ["Si", 0.8333, 0.1667, 0.2301], ["C", 0.1667, 0.6667, 0.2445], ["C", 0.3333, 0.0, 0.2445], ["C", 0.1667, 0.1667, 0.2445], ["C", 0.3333, 0.5, 0.2445], ["C", 0.5, 0.8333, 0.2445], ["C", 0.5, 0.3333, 0.2445], ["C", 0.6667, 0.6667, 0.2445], ["C", 0.8333, 0.0, 0.2445], ["C", 0.6667, 0.1667, 0.2445], ["C", 0.8333, 0.5, 0.2445], ["C", 0.0, 0.8333, 0.2445], ["C", 0.0, 0.3333, 0.2445], ["H", 0.1667, 0.6667, 0.2689], ["H", 0.3333, 0.0, 0.2689], ["H", 0.1667, 0.1667, 0.2689], ["H", 0.3333, 0.5, 0.2689], ["H", 0.5, 0.8333, 0.2689], ["H", 0.5, 0.3333, 0.2689], ["H", 0.6667, 0.6667, 0.2689], ["H", 0.8333, 0.0, 0.2689], ["H", 0.6667, 0.1667, 0.2689], ["H", 0.8333, 0.5, 0.2689], ["H", 0.0, 0.8333, 0.2689], ["H", 0.0, 0.3333, 0.2689], ["O", 0.1756, 0.3482, 0.9626], ["O", 0.9452, 0.5164, 0.7704], ["O", 0.6767, 0.3381, 0.6645], ["O", 0.5551, 0.0618, 0.7078], ["Zr", 0.6892, 0.1983, 0.9344], ["O", 0.5147, 0.5006, 0.6634], ["O", 0.0565, 0.1419, 0.8411], ["O", 0.018, 0.1353, 0.7148], ["Ti", 0.6619, 0.4413, 0.881], ["Zr", 0.3186, 0.9616, 0.6972], ["Zr", 0.3226, 0.9991, 0.9312], ["O", 0.7268, 0.0571, 0.7856], ["O", 0.3695, 0.9487, 0.7454], ["Ti", 0.7769, 0.7669, 0.875], ["Ti", 0.4902, 0.2701, 0.816], ["O", 0.2647, 0.1279, 0.9043], ["O", 0.2059, 0.6681, 0.7797], ["O", 0.6516, 0.5831, 0.854], ["Zr", 0.325, 0.3181, 0.9291], ["O", 0.8561, 0.8233, 0.8322], ["O", 0.5691, 0.7165, 0.806], ["O", 0.838, 0.1668, 0.9619], ["O", 0.7993, 0.6794, 0.7766], ["O", 0.1644, 0.4612, 0.8318], ["Ti", 0.1933, 0.3236, 0.8113], ["O", 0.0993, 0.5631, 0.91], ["O", 0.4422, 0.9083, 0.854], ["O", 0.6561, 0.7011, 0.9095], ["O", 0.5171, 0.0832, 0.9062], ["O", 0.6468, 0.8163, 0.963], ["O", 0.6754, 0.3319, 0.9645], ["O", 0.8843, 0.4335, 0.8297], ["Ti", 0.29, 0.9064, 0.7831], ["O", 0.8113, 0.166, 0.6673], ["O", 0.7196, 0.1242, 0.8409], ["O", 0.0633, 0.4369, 0.7153], ["O", 0.4401, 0.9615, 0.661], ["O", 0.4852, 0.5007, 0.9618], ["O", 0.7791, 0.388, 0.9085], ["Ti", 0.3833, 0.6534, 0.7719], ["O", 0.149, 0.7482, 0.7151], ["O", 0.2999, 0.6186, 0.7324], ["Ti", 0.7174, 0.2279, 0.6998], ["Ti", 0.797, 0.2549, 0.8104], ["O", 0.2333, 0.0691, 0.7161], ["O", 0.3221, 0.1541, 0.6637], ["O", 0.8533, 0.6458, 0.8904], ["Zr", 0.5881, 0.9843, 0.749], ["O", 0.6317, 0.3354, 0.7215], ["O", 0.5907, 0.4566, 0.7962], ["O", 0.8804, 0.9378, 0.7752], ["Zr", 0.9331, 0.5864, 0.9257], ["O", 0.1393, 0.7075, 0.8369], ["O", 0.1133, 0.1569, 0.784], ["Ti", 0.1957, 0.1887, 0.6941], ["O", 0.7565, 0.0684, 0.9097], ["O", 0.2107, 0.8465, 0.8994], ["O", 0.8742, 0.5577, 0.7157], ["Ti", 0.5211, 0.6779, 0.935], ["O", 0.9877, 0.0141, 0.9612], ["Ti", 0.5733, 0.945, 0.8891], ["Zr", 0.6054, 0.9215, 0.8234], ["O", 0.796, 0.2148, 0.735], ["O", 0.5592, 0.774, 0.7493], ["O", 0.0866, 0.2155, 0.9103], ["O", 0.6376, 0.5788, 0.7326], ["O", 0.3141, 0.6307, 0.6656], ["O", 0.3007, 0.3663, 0.7124], ["Ti", 0.9249, 0.0759, 0.928], ["O", 0.3846, 0.0688, 0.8056], ["O", 0.6581, 0.2728, 0.7876], ["O", 0.8309, 0.6545, 0.6625], ["O", 0.7041, 0.8548, 0.6644], ["O", 0.5027, 0.0279, 0.9624], ["Ti", 0.2438, 0.8639, 0.8592], ["O", 0.4718, 0.8043, 0.914], ["O", 0.0124, 0.0221, 0.6632], ["O", 0.4501, 0.863, 0.7901], ["Ti", 0.6882, 0.6478, 0.8127], ["O", 0.7601, 0.9701, 0.728], ["Zr", 0.735, 0.4649, 0.7604], ["O", 0.3335, 0.1716, 0.9619], ["Ti", 0.0968, 0.5863, 0.7408], ["O", 0.0118, 0.4978, 0.9632], ["O", 0.8571, 0.6551, 0.9611], ["O", 0.108, 0.8863, 0.788], ["Ti", 0.1855, 0.5153, 0.9382], ["O", 0.3254, 0.6609, 0.9632], ["Ti", 0.1034, 0.0802, 0.8751], ["Zr", 0.9364, 0.1414, 0.7574], ["O", 0.1823, 0.8491, 0.9618], ["O", 0.8654, 0.8197, 0.7118], ["Ti", 0.0212, 0.9732, 0.8061], ["O", 0.1537, 0.9713, 0.85], ["O", 0.0018, 0.5274, 0.6626], ["O", 0.9313, 0.9482, 0.8954], ["O", 0.312, 0.4705, 0.783], ["Ti", 0.0648, 0.5366, 0.8139], ["Ti", 0.7462, 0.7786, 0.7458], ["Ti", 0.8562, 0.9651, 0.6918], ["O", 0.1695, 0.3316, 0.6639], ["Ti", 0.2405, 0.4875, 0.6972], ["O", 0.9783, 0.2991, 0.7913], ["Ti", 0.9951, 0.6658, 0.6854], ["Zr", 0.6582, 0.5, 0.6927], ["O", 0.1485, 0.8382, 0.6628], ["O", 0.3321, 0.507, 0.9162], ["O", 0.5853, 0.3007, 0.8516], ["O", 0.3402, 0.2991, 0.8265], ["O", 0.6606, 0.8612, 0.864], ["O", 0.5153, 0.3881, 0.9061]]}, "structure_after_r2scan": {"lattice_angstrom": [[9.228, 5.328, 0.0], [-9.228, 5.328, 0.0], [0.0, 0.0, 43.772]], "sites_fractional": [["Si", 0.0003, 0.5036, 0.6254], ["Si", 0.1655, 0.8348, 0.6253], ["Si", 0.0022, 0.0031, 0.6253], ["Si", 0.1654, 0.3309, 0.6261], ["Si", 0.3312, 0.6595, 0.6281], ["Si", 0.3317, 0.1653, 0.6256], ["Si", 0.5002, 0.4976, 0.6261], ["Si", 0.6717, 0.8356, 0.6271], ["Si", 0.4886, 0.9914, 0.626], ["Si", 0.666, 0.3285, 0.626], ["Si", 0.8296, 0.6624, 0.6244], ["Si", 0.8278, 0.1647, 0.629], ["C", 0.1692, 0.6683, 0.6121], ["C", 0.329, 0.9993, 0.6105], ["C", 0.1667, 0.1671, 0.611], ["C", 0.3328, 0.4967, 0.6121], ["C", 0.4995, 0.8284, 0.6135], ["C", 0.5007, 0.3316, 0.612], ["C", 0.6655, 0.6663, 0.6119], ["C", 0.8347, 0.0032, 0.6123], ["C", 0.6617, 0.1606, 0.6128], ["C", 0.8313, 0.4968, 0.611], ["C", 0.9968, 0.832, 0.6119], ["C", 0.997, 0.3326, 0.6137], ["Si", 0.1678, 0.6672, 0.5688], ["Si", 0.3323, 0.9999, 0.5681], ["Si", 0.1668, 0.1669, 0.5683], ["Si", 0.3334, 0.4995, 0.5689], ["Si", 0.4999, 0.8319, 0.5695], ["Si", 0.5001, 0.3328, 0.5688], ["Si", 0.6662, 0.6668, 0.5687], ["Si", 0.8335, 0.0011, 0.569], ["Si", 0.6657, 0.1653, 0.5692], ["Si", 0.8327, 0.4991, 0.5682], ["Si", 0.9994, 0.8332, 0.5685], ["Si", 0.999, 0.3327, 0.5693], ["C", 0.1667, 0.5, 0.5543], ["C", 0.3333, 0.8333, 0.5543], ["C", 0.1667, 1.0, 0.5543], ["C", 0.3333, 0.3333, 0.5543], ["C", 0.5, 0.6667, 0.5543], ["C", 0.5, 0.1667, 0.5543], ["C", 0.6667, 0.5, 0.5543], ["C", 0.8333, 0.8333, 0.5543], ["C", 0.6667, 1.0, 0.5543], ["C", 0.8333, 0.3333, 0.5543], ["C", 0.0, 0.6667, 0.5543], ["C", 0.0, 0.1667, 0.5543], ["Si", 0.1667, 0.5, 0.511], ["Si", 0.3333, 0.8333, 0.511], ["Si", 0.1667, 1.0, 0.511], ["Si", 0.3333, 0.3333, 0.511], ["Si", 0.5, 0.6667, 0.511], ["Si", 0.5, 0.1667, 0.511], ["Si", 0.6667, 0.5, 0.511], ["Si", 0.8333, 0.8333, 0.511], ["Si", 0.6667, 1.0, 0.511], ["Si", 0.8333, 0.3333, 0.511], ["Si", 0.0, 0.6667, 0.511], ["Si", 0.0, 0.1667, 0.511], ["C", 0.1667, 0.6667, 0.4966], ["C", 0.3333, 0.0, 0.4966], ["C", 0.1667, 0.1667, 0.4966], ["C", 0.3333, 0.5, 0.4966], ["C", 0.5, 0.8333, 0.4966], ["C", 0.5, 0.3333, 0.4966], ["C", 0.6667, 0.6667, 0.4966], ["C", 0.8333, 0.0, 0.4966], ["C", 0.6667, 0.1667, 0.4966], ["C", 0.8333, 0.5, 0.4966], ["C", 0.0, 0.8333, 0.4966], ["C", 0.0, 0.3333, 0.4966], ["Si", 0.1667, 0.6667, 0.4535], ["Si", 0.3333, 0.0, 0.4535], ["Si", 0.1667, 0.1667, 0.4535], ["Si", 0.3333, 0.5, 0.4535], ["Si", 0.5, 0.8333, 0.4535], ["Si", 0.5, 0.3333, 0.4535], ["Si", 0.6667, 0.6667, 0.4535], ["Si", 0.8333, 0.0, 0.4535], ["Si", 0.6667, 0.1667, 0.4535], ["Si", 0.8333, 0.5, 0.4535], ["Si", 0.0, 0.8333, 0.4535], ["Si", 0.0, 0.3333, 0.4535], ["C", 1.0, 0.5, 0.4392], ["C", 0.1667, 0.8333, 0.4392], ["C", 0.0, 0.0, 0.4392], ["C", 0.1667, 0.3333, 0.4392], ["C", 0.3333, 0.6667, 0.4392], ["C", 0.3333, 0.1667, 0.4392], ["C", 0.5, 0.5, 0.4392], ["C", 0.6667, 0.8333, 0.4392], ["C", 0.5, 1.0, 0.4392], ["C", 0.6667, 0.3333, 0.4392], ["C", 0.8333, 0.6667, 0.4392], ["C", 0.8333, 0.1667, 0.4392], ["Si", 1.0, 0.5, 0.396], ["Si", 0.1667, 0.8333, 0.396], ["Si", 0.0, 0.0, 0.396], ["Si", 0.1667, 0.3333, 0.396], ["Si", 0.3333, 0.6667, 0.396], ["Si", 0.3333, 0.1667, 0.396], ["Si", 0.5, 0.5, 0.396], ["Si", 0.6667, 0.8333, 0.396], ["Si", 0.5, 1.0, 0.396], ["Si", 0.6667, 0.3333, 0.396], ["Si", 0.8333, 0.6667, 0.396], ["Si", 0.8333, 0.1667, 0.396], ["C", 0.1667, 0.6667, 0.3816], ["C", 0.3333, 0.0, 0.3816], ["C", 0.1667, 0.1667, 0.3816], ["C", 0.3333, 0.5, 0.3816], ["C", 0.5, 0.8333, 0.3816], ["C", 0.5, 0.3333, 0.3816], ["C", 0.6667, 0.6667, 0.3816], ["C", 0.8333, 0.0, 0.3816], ["C", 0.6667, 0.1667, 0.3816], ["C", 0.8333, 0.5, 0.3816], ["C", 0.0, 0.8333, 0.3816], ["C", 0.0, 0.3333, 0.3816], ["H", 0.1667, 0.6667, 0.3571], ["H", 0.3333, 0.0, 0.3571], ["H", 0.1667, 0.1667, 0.3571], ["H", 0.3333, 0.5, 0.3571], ["H", 0.5, 0.8333, 0.3571], ["H", 0.5, 0.3333, 0.3571], ["H", 0.6667, 0.6667, 0.3571], ["H", 0.8333, 0.0, 0.3571], ["H", 0.6667, 0.1667, 0.3571], ["H", 0.8333, 0.5, 0.3571], ["H", 0.0, 0.8333, 0.3571], ["H", 0.0, 0.3333, 0.3571], ["Si", 0.0014, 0.4989, 0.0021], ["Si", 0.1691, 0.8362, 0.9988], ["Si", 0.9973, 0.9992, 0.999], ["Si", 0.1682, 0.3363, 0.0005], ["Si", 0.3322, 0.6672, 0.0013], ["Si", 0.3341, 0.1676, 0.9993], ["Si", 0.4991, 0.5005, 0.9992], ["Si", 0.6635, 0.8306, 0.9999], ["Si", 0.5002, 0.0049, 1.0], ["Si", 0.6742, 0.3375, 1.0], ["Si", 0.8371, 0.666, 0.9989], ["Si", 0.8356, 0.1652, 0.0001], ["C", 0.167, 0.669, 0.0145], ["C", 0.3336, 0.0021, 0.0142], ["C", 0.1667, 0.1672, 0.0132], ["C", 0.3346, 0.5015, 0.015], ["C", 0.4992, 0.8359, 0.0138], ["C", 0.5024, 0.3343, 0.0128], ["C", 0.6681, 0.6656, 0.0133], ["C", 0.8315, 0.9977, 0.014], ["C", 0.6695, 0.168, 0.0141], ["C", 0.8363, 0.5017, 0.0152], ["C", 0.0016, 0.8351, 0.0131], ["C", 0.0005, 0.3316, 0.0149], ["Si", 0.1667, 0.6675, 0.0576], ["Si", 0.3331, 0.0003, 0.0573], ["Si", 0.1665, 0.1665, 0.057], ["Si", 0.3336, 0.5002, 0.0577], ["Si", 0.4998, 0.834, 0.0573], ["Si", 0.5005, 0.3335, 0.0569], ["Si", 0.667, 0.6662, 0.0569], ["Si", 0.8328, 0.9992, 0.0573], ["Si", 0.6673, 0.1668, 0.0574], ["Si", 0.8336, 0.5004, 0.0578], ["Si", 0.0003, 0.8336, 0.0568], ["Si", 0.9998, 0.3325, 0.0578], ["C", 0.1667, 0.5, 0.0718], ["C", 0.3333, 0.8333, 0.0718], ["C", 0.1667, 1.0, 0.0718], ["C", 0.3333, 0.3333, 0.0718], ["C", 0.5, 0.6667, 0.0718], ["C", 0.5, 0.1667, 0.0718], ["C", 0.6667, 0.5, 0.0718], ["C", 0.8333, 0.8333, 0.0718], ["C", 0.6667, 1.0, 0.0718], ["C", 0.8333, 0.3333, 0.0718], ["C", 0.0, 0.6667, 0.0718], ["C", 0.0, 0.1667, 0.0718], ["Si", 0.1667, 0.5, 0.115], ["Si", 0.3333, 0.8333, 0.115], ["Si", 0.1667, 1.0, 0.115], ["Si", 0.3333, 0.3333, 0.115], ["Si", 0.5, 0.6667, 0.115], ["Si", 0.5, 0.1667, 0.115], ["Si", 0.6667, 0.5, 0.115], ["Si", 0.8333, 0.8333, 0.115], ["Si", 0.6667, 1.0, 0.115], ["Si", 0.8333, 0.3333, 0.115], ["Si", 0.0, 0.6667, 0.115], ["Si", 0.0, 0.1667, 0.115], ["C", 0.1667, 0.6667, 0.1295], ["C", 0.3333, 0.0, 0.1295], ["C", 0.1667, 0.1667, 0.1295], ["C", 0.3333, 0.5, 0.1295], ["C", 0.5, 0.8333, 0.1295], ["C", 0.5, 0.3333, 0.1295], ["C", 0.6667, 0.6667, 0.1295], ["C", 0.8333, 0.0, 0.1295], ["C", 0.6667, 0.1667, 0.1295], ["C", 0.8333, 0.5, 0.1295], ["C", 0.0, 0.8333, 0.1295], ["C", 0.0, 0.3333, 0.1295], ["Si", 0.1667, 0.6667, 0.1726], ["Si", 0.3333, 0.0, 0.1726], ["Si", 0.1667, 0.1667, 0.1726], ["Si", 0.3333, 0.5, 0.1726], ["Si", 0.5, 0.8333, 0.1726], ["Si", 0.5, 0.3333, 0.1726], ["Si", 0.6667, 0.6667, 0.1726], ["Si", 0.8333, 0.0, 0.1726], ["Si", 0.6667, 0.1667, 0.1726], ["Si", 0.8333, 0.5, 0.1726], ["Si", 0.0, 0.8333, 0.1726], ["Si", 0.0, 0.3333, 0.1726], ["C", 1.0, 0.5, 0.1868], ["C", 0.1667, 0.8333, 0.1868], ["C", 0.0, 0.0, 0.1868], ["C", 0.1667, 0.3333, 0.1868], ["C", 0.3333, 0.6667, 0.1868], ["C", 0.3333, 0.1667, 0.1868], ["C", 0.5, 0.5, 0.1868], ["C", 0.6667, 0.8333, 0.1868], ["C", 0.5, 1.0, 0.1868], ["C", 0.6667, 0.3333, 0.1868], ["C", 0.8333, 0.6667, 0.1868], ["C", 0.8333, 0.1667, 0.1868], ["Si", 1.0, 0.5, 0.2301], ["Si", 0.1667, 0.8333, 0.2301], ["Si", 0.0, 0.0, 0.2301], ["Si", 0.1667, 0.3333, 0.2301], ["Si", 0.3333, 0.6667, 0.2301], ["Si", 0.3333, 0.1667, 0.2301], ["Si", 0.5, 0.5, 0.2301], ["Si", 0.6667, 0.8333, 0.2301], ["Si", 0.5, 1.0, 0.2301], ["Si", 0.6667, 0.3333, 0.2301], ["Si", 0.8333, 0.6667, 0.2301], ["Si", 0.8333, 0.1667, 0.2301], ["C", 0.1667, 0.6667, 0.2445], ["C", 0.3333, 0.0, 0.2445], ["C", 0.1667, 0.1667, 0.2445], ["C", 0.3333, 0.5, 0.2445], ["C", 0.5, 0.8333, 0.2445], ["C", 0.5, 0.3333, 0.2445], ["C", 0.6667, 0.6667, 0.2445], ["C", 0.8333, 0.0, 0.2445], ["C", 0.6667, 0.1667, 0.2445], ["C", 0.8333, 0.5, 0.2445], ["C", 0.0, 0.8333, 0.2445], ["C", 0.0, 0.3333, 0.2445], ["H", 0.1667, 0.6667, 0.2689], ["H", 0.3333, 0.0, 0.2689], ["H", 0.1667, 0.1667, 0.2689], ["H", 0.3333, 0.5, 0.2689], ["H", 0.5, 0.8333, 0.2689], ["H", 0.5, 0.3333, 0.2689], ["H", 0.6667, 0.6667, 0.2689], ["H", 0.8333, 0.0, 0.2689], ["H", 0.6667, 0.1667, 0.2689], ["H", 0.8333, 0.5, 0.2689], ["H", 0.0, 0.8333, 0.2689], ["H", 0.0, 0.3333, 0.2689], ["O", 0.1742, 0.3498, 0.9629], ["O", 0.9483, 0.5004, 0.7704], ["O", 0.6756, 0.3298, 0.6641], ["O", 0.557, 0.0454, 0.709], ["Zr", 0.6803, 0.1768, 0.9347], ["O", 0.5145, 0.4964, 0.6635], ["O", 0.087, 0.1977, 0.8501], ["O", 0.0215, 0.1234, 0.7158], ["Ti", 0.65, 0.421, 0.8812], ["Zr", 0.321, 0.9483, 0.6981], ["Zr", 0.3147, 0.9901, 0.929], ["O", 0.7334, 0.0379, 0.7853], ["O", 0.3715, 0.9381, 0.7473], ["Ti", 0.7695, 0.7485, 0.8766], ["Ti", 0.4893, 0.2453, 0.8153], ["O", 0.2589, 0.1255, 0.9032], ["O", 0.209, 0.6528, 0.7774], ["O", 0.6491, 0.5656, 0.854], ["Zr", 0.3138, 0.3128, 0.9296], ["O", 0.8471, 0.8036, 0.8309], ["O", 0.5617, 0.6905, 0.806], ["O", 0.8364, 0.1581, 0.962], ["O", 0.7981, 0.6594, 0.7766], ["O", 0.1794, 0.4722, 0.8288], ["Ti", 0.1911, 0.3099, 0.8129], ["O", 0.0817, 0.5657, 0.9123], ["O", 0.4524, 0.9, 0.8523], ["O", 0.6452, 0.6916, 0.9096], ["O", 0.5113, 0.0699, 0.9055], ["O", 0.6441, 0.8147, 0.9627], ["O", 0.7021, 0.3456, 0.9628], ["O", 0.8905, 0.4244, 0.8288], ["Ti", 0.2862, 0.8734, 0.7838], ["O", 0.8119, 0.1588, 0.6671], ["O", 0.7302, 0.1092, 0.8404], ["O", 0.0663, 0.4252, 0.7135], ["O", 0.4443, 0.9647, 0.6613], ["O", 0.4824, 0.4986, 0.9616], ["O", 0.7602, 0.3561, 0.9062], ["Ti", 0.3838, 0.6308, 0.7709], ["O", 0.1536, 0.7378, 0.7148], ["O", 0.3042, 0.6074, 0.7312], ["Ti", 0.719, 0.2123, 0.7], ["Ti", 0.8037, 0.2414, 0.8107], ["O", 0.2384, 0.0597, 0.7152], ["O", 0.3236, 0.1598, 0.6629], ["O", 0.8317, 0.6201, 0.894], ["Zr", 0.5906, 0.9668, 0.7494], ["O", 0.6381, 0.3217, 0.721], ["O", 0.5943, 0.4336, 0.796], ["O", 0.8802, 0.914, 0.7721], ["Zr", 0.8936, 0.5441, 0.9306], ["O", 0.1634, 0.7299, 0.8299], ["O", 0.0974, 0.1243, 0.7904], ["Ti", 0.1991, 0.1801, 0.6932], ["O", 0.7464, 0.0512, 0.9102], ["O", 0.2281, 0.8663, 0.8919], ["O", 0.8828, 0.5501, 0.7166], ["Ti", 0.513, 0.6723, 0.936], ["O", 0.9842, 0.002, 0.9615], ["Ti", 0.5652, 0.9294, 0.8883], ["Zr", 0.6122, 0.9028, 0.823], ["O", 0.7991, 0.1992, 0.7352], ["O", 0.5635, 0.7547, 0.749], ["O", 0.0754, 0.2019, 0.9134], ["O", 0.6415, 0.5608, 0.7321], ["O", 0.3147, 0.628, 0.6653], ["O", 0.3064, 0.3575, 0.7111], ["Ti", 0.9151, 0.0568, 0.9286], ["O", 0.367, 0.0279, 0.8121], ["O", 0.6551, 0.2453, 0.7877], ["O", 0.8264, 0.6455, 0.6626], ["O", 0.7062, 0.8511, 0.6642], ["O", 0.5006, 0.0279, 0.9623], ["Ti", 0.262, 0.8919, 0.8515], ["O", 0.4589, 0.7916, 0.9136], ["O", 0.0151, 0.0196, 0.6631], ["O", 0.456, 0.8447, 0.7895], ["Ti", 0.6838, 0.6256, 0.8125], ["O", 0.7596, 0.9538, 0.7272], ["Zr", 0.737, 0.4468, 0.76], ["O", 0.3318, 0.1689, 0.9611], ["Ti", 0.0942, 0.5708, 0.7388], ["O", 0.0107, 0.494, 0.9648], ["O", 0.8494, 0.6544, 0.9621], ["O", 0.1047, 0.8567, 0.7823], ["Ti", 0.179, 0.5183, 0.9381], ["O", 0.3254, 0.6593, 0.9634], ["Ti", 0.1007, 0.0792, 0.8752], ["Zr", 0.937, 0.1225, 0.7579], ["O", 0.1843, 0.8486, 0.9613], ["O", 0.8702, 0.8081, 0.7104], ["Ti", 0.0133, 0.9299, 0.8032], ["O", 0.1296, 0.969, 0.8449], ["O", 0.0018, 0.5298, 0.6626], ["O", 0.9237, 0.9363, 0.8946], ["O", 0.3062, 0.4456, 0.7806], ["Ti", 0.0705, 0.5364, 0.8126], ["Ti", 0.7478, 0.7604, 0.7444], ["Ti", 0.8577, 0.9558, 0.6913], ["O", 0.1682, 0.3253, 0.6636], ["Ti", 0.2464, 0.4802, 0.6956], ["O", 0.983, 0.2824, 0.7917], ["Ti", 0.9938, 0.6656, 0.6857], ["Zr", 0.6557, 0.4847, 0.6912], ["O", 0.1505, 0.8355, 0.6633], ["O", 0.3217, 0.5014, 0.9164], ["O", 0.5767, 0.2782, 0.8511], ["O", 0.3428, 0.2817, 0.8233], ["O", 0.6569, 0.8433, 0.8644], ["O", 0.5069, 0.3789, 0.9062]]}, "definitions": "The barrier for holes is the channel's valence edge less the insulator's, and that for electrons is the insulator's conduction edge less the channel's. By our own rule, the glass's valence edge passes over one filled level for every 20 anions, which in oxides usually puts it 0.2 to 0.7 eV under the highest, and with nitrogen can put it further. Its conduction edge passes over up to as many empty levels that are spread over fewer than ten atoms.", "run_times": ["r²SCAN and HSE06 on the channel's crystal (8 atoms): 8 s on 16 vCPUs (Intel Xeon).", "melt, quench and vibrations of the glass with PET-MAD, 6 runs (102 atoms): 931 to 2,815 s each on 4 vCPUs (AMD EPYC, Intel Xeon).", "r²SCAN relaxation of the glass in the DFT code, 6 runs (102 atoms): 165 to 732 s each on 16 vCPUs (AMD EPYC, Intel Xeon).", "levels of the glass in the DFT code, once with HSE06 and twice with dielectric-dependent PBE0, 6 runs (102 atoms): 257 to 531 s each on 16 vCPUs (AMD EPYC, Intel Xeon).", "melt and quench of the insulator on the channel with PET-MAD, 10 runs (279 atoms): 669 to 2,172 s each on 16 vCPUs (AMD EPYC, Intel Xeon).", "r²SCAN relaxation of the stack in the DFT code, 10 runs (375 atoms): 197 to 633 s each on 16 vCPUs (AMD EPYC, Intel Xeon)."]}